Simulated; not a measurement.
{"formula": "C9H14N4O3", "space_group": "Pc", "property": "orbital make-up of the electronic states", "method": {"name": "r²SCAN+rVV10, with Löwdin's projections of the states", "program": "our DFT code", "known_error": "In our tests on 61 crystals, our DFT code and VASP agreed within 0.05 eV on a centre and 1 point on a share nine times in ten, but another choice of orbitals often changes a share by 10 to 60% of itself, and typically moves a centre by 0.1 eV, or by 0.3 for an early metal's d and 0.7 for a metal's p."}, "notes": ["Our DFT code projects the states on free atoms' orbitals, made orthogonal by Löwdin's method, and our own script averages over energy, so counts and shares are approximate.", "A shell's centre is the mean energy of the middle 80% of its filled states, over all its element's atoms, and its marks are the means around their 10% and 90% points. Its count includes its share of the bonds, so a formally empty shell has one too.", "Energies are from the valence-band top, and states are counted down to −12 eV. A shell may have gaps between its marks, so its centre is a mean and needn't be a level. Weight in a distant band can pull a mark far out, and the centre too.", "The shares of the highest filled and the lowest empty state are means over any states that are degenerate with them. Those within 0.3 eV can differ, since a flatter band nearby can outweigh that state.", "The rest of the states lies in shells that aren't named, such as most elements' outer s, or in no orbital, as between the atoms.", "The remaining notes are on the crystal's structure and ground state.", "In a crystal of molecules, the gap in r²SCAN+rVV10 was typically 35 to 45% narrower than by G₀W₀ in our tests."], "caution": "Some of these results are doubtful; see the notes after them.", "structure": {"cell": {"a": 4.536, "b": 13.886, "c": 9.033, "beta": 116.66}, "sites": [["C", "2a", 0, 0.0027, 0], ["C", "2a", 0.0748, 0.366, 0.3294], ["C", "2a", 0.0851, 0.2022, 0.0573], ["C", "2a", 0.2274, 0.4429, 0.7306], ["C", "2a", 0.2666, 0.4597, 0.1726], ["C", "2a", 0.2933, 0.1268, 0.1806], ["C", "2a", 0.7804, 0.0732, 0.8682], ["C", "2a", 0.8745, 0.2172, 0.7508], ["C", "2a", 0.9587, 0.3829, 0.6737], ["H", "2a", 0.0402, 0.4401, 0.0621], ["H", "2a", 0.1542, 0.3086, 0.4217], ["H", "2a", 0.2145, 0.0158, 0.4795], ["H", "2a", 0.2282, 0.2671, 0.0717], ["H", "2a", 0.37, 0.1532, 0.3064], ["H", "2a", 0.4714, 0.4603, 0.1402], ["H", "2a", 0.5143, 0.1105, 0.164], ["H", "2a", 0.5521, 0.0865, 0.8785], ["H", "2a", 0.7167, 0.0446, 0.7456], ["H", "2a", 0.7153, 0.3881, 0.5713], ["H", "2a", 0.8617, 0.3417, 0.2168], ["H", "2a", 0.8641, 0.0631, 0.4945], ["H", "2a", 0.8716, 0.2192, 0.0785], ["H", "2a", 0.9995, 0.4289, 0.3773], ["O", "2a", 0.1083, 0.041, 0.1625], ["O", "2a", 0.3467, 0.3877, 0.2972], ["O", "2a", 0.6654, 0.1975, 0.6115], ["N", "2a", 0.0643, 0.304, 0.7713], ["N", "2a", 0.3863, 0.3136, 0.8826], ["N", "2a", 0.4828, 0.3971, 0.8574], ["N", "2a", 0.9569, 0.1642, 0.8881]], "relaxed_in": "r²SCAN+rVV10", "starting_structure": "a measured one from the Crystallography Open Database"}, "values": {"filled_shells": {"C 2p": {"electrons_per_atom": 2.7, "centre_eV": -5.34, "lower_mark_eV": -9.4, "upper_mark_eV": -1.8}, "H 1s": {"electrons_per_atom": 0.7, "centre_eV": -5.36, "lower_mark_eV": -10.3, "upper_mark_eV": -1.8}, "O 2p": {"electrons_per_atom": 4.5, "centre_eV": -3.38, "lower_mark_eV": -7.3, "upper_mark_eV": -0.6}, "N 2p": {"electrons_per_atom": 3.2, "centre_eV": -4.81, "lower_mark_eV": -10.6, "upper_mark_eV": -1.0}}, "shares_within_0.3_eV_of_the_valence_band_top_percent": {"O 2p": 45, "N 2p": 22, "C 2p": 18, "H 1s": 12, "the rest": 3}, "shares_within_0.3_eV_of_the_conduction_band_bottom_percent": {"N 2p": 54, "C 2p": 31, "O 2p": 9, "H 1s": 2, "the rest": 4}, "shares_of_the_highest_filled_state_percent": {"O 2p": 44, "N 2p": 22, "C 2p": 19, "H 1s": 12, "the rest": 2}, "shares_of_the_lowest_empty_state_percent": {"N 2p": 52, "C 2p": 32, "O 2p": 9, "H 1s": 2, "the rest": 4}}, "ground_state": {"method": "r²SCAN+rVV10", "program": "our DFT code", "energy_above_hull_meV_per_atom": 274, "magnetic_order": "none"}, "notes_on_the_results": {"notes": ["What a shell has below the lowest energy that is counted, as in the 2s bands of N, O and F, is left out, so its count can be short. That limit may run through a band here, so the marks and centres of H 1s and N 2p may depend on it.", "The remaining notes are on the crystal's structure and ground state.", "Its volume ends 6% smaller than in the measured structure from which it began. The calculation leaves out thermal and zero-point expansion."]}, "run_times": {"this_property": ["Our DFT code, r²SCAN+rVV10 single point with density of states (60 atoms, 54 k-points, 336-point k-mesh for the density of states): 3.1 min on 16 vCPUs (AMD EPYC)."]}}